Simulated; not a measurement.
{"formula": "PbZr3O7", "space_group": "P2_1/m", "property": "large polarons", "method": {"name": "r²SCAN, by Fröhlich's model and Feynman's solution of it, from the band masses, the Born charges and the vibrations at Γ", "program": "dft", "known_error": "In our tests on six simple semiconductors and halides, the electrons' coupling lay within 20% of the value that follows from measurements in five (listed by Devreese, arXiv:cond-mat/0004497) and was half of it in CuCl (whose measured phonon we took from memory), and holes, edges of d or f bands and compounds of Pb, Bi or Po weren't tested."}, "notes": ["The values leave out spin–orbit coupling.", "The remaining notes are on the crystal's structure and ground state.", "The gap in r²SCAN is typically 20 to 30% too narrow, by our tests.", "With spin–orbit coupling a gap in r²SCAN is usually too narrow, so it needn't be nearer the real one than the gap without."], "caution": "Some of these results are doubtful; see the notes after them.", "values": {"electron_frohlich_coupling": null, "electron_polaron_binding_meV": null, "electron_polaron_mass_m_e": null, "hole_frohlich_coupling": null, "hole_polaron_binding_meV": null, "hole_polaron_mass_m_e": null, "mean_longitudinal_polar_phonon_meV": null}, "structure": {"cell": {"a": 7.059, "b": 4.005, "c": 11.647, "beta": 97.64}, "sites": [["Pb", "2e", 0.0164, 0.25, 0.3705], ["Zr", "2e", 0.3125, 0.25, 0.9318], ["Zr", "2e", 0.4498, 0.25, 0.6061], ["Zr", "2e", 0.7623, 0.25, 0.8429], ["O", "2e", 0.0509, 0.25, 0.8592], ["O", "2e", 0.1561, 0.25, 0.5575], ["O", "2e", 0.2455, 0.25, 0.1087], ["O", "2e", 0.4475, 0.25, 0.7863], ["O", "2e", 0.5294, 0.25, 0.4312], ["O", "2e", 0.6391, 0.25, 0.0162], ["O", "2e", 0.7484, 0.25, 0.6712]], "relaxed_in": "r²SCAN", "starting_structure": "a guess, made by putting other elements into another crystal's structure, and relaxing or resizing it with learned potentials"}, "ground_state": {"method": "r²SCAN", "program": "dft", "energy_above_hull_meV_per_atom": 58, "magnetic_order": "none"}, "notes_on_the_results": {"notes": ["A vibration at Γ is imaginary, at 39i cm⁻¹, so the crystal would distort. That vibration's kinetic energy is 60% Pb, 21% Zr and 19% O. The model can't be solved with that vibration. ε∞, which doesn't depend on the vibrations, is 4.52."]}, "run_times": {"this_property": ["r²SCAN DFPT Γ-point phonons, permittivity and Born charges with their ground state (22 atoms, 30 k-points, further k-points of its own for the field's response): 49 s on 16 vCPUs (AMD EPYC).", "r²SCAN DFPT Γ-point phonons with their ground state (22 atoms, 120 k-points): 85 s on 16 vCPUs (AMD EPYC).", "r²SCAN single point with band energies, 2 runs (22 atoms, 30 k-points): 15 s (bands at 105 k-points) and 36 s (bands at 393 k-points) on 16 vCPUs (AMD EPYC).", "r²SCAN single point with band energies (22 atoms, 30 k-points, bands at 1 k-point): 10 s on 4 vCPUs (AMD EPYC).", "Together these used 50 vCPU-minutes."]}}